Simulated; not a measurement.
{"formula": "MgZn3W4O16", "space_group": "P2", "property": "piezoelectric response", "method": {"name": "r²SCAN, from the Berry phases and stresses of strained cells, the Born charges and the vibrations at Γ, at 0 K", "program": "dft", "known_error": "In our tests of r²SCAN on three crystals like wurtzite, d₃₃ was 2 to 20% from the measured one, and a soft crystal's coefficients, or those whose electrons' and atoms' parts largely cancel, can be much further off."}, "notes": ["The coefficients are the independent ones of one domain, in Voigt's notation, with x along a and y in the plane of a and b. e is for a held strain, and d for a free crystal. Both change sign in the inverted crystal.", "The values leave out spin–orbit coupling.", "The remaining notes are on the crystal's structure and ground state.", "In a wide-gap oxide of Ti, V, Nb, Ta, Mo or W, the gap in r²SCAN is typically 0 to 15% below the measured edge of absorption, by our tests."], "structure": {"cell": {"a": 6.757, "b": 5.714, "c": 6.815, "beta": 92.84}, "sites": [["Mg", "1a", 0, 0.0008, 0], ["Zn", "1d", 0.5, 0.0108, 0.5], ["Zn", "2e", 0.2513, 0.6512, 0.7499], ["W", "1b", 0, 0.1482, 0.5], ["W", "1c", 0.5, 0.1477, 0], ["W", "2e", 0.2488, 0.5138, 0.2502], ["O", "2e", 0.0456, 0.7092, 0.1969], ["O", "2e", 0.0491, 0.2247, 0.2353], ["O", "2e", 0.2012, 0.4382, 0.5156], ["O", "2e", 0.2047, 0.9552, 0.5519], ["O", "2e", 0.2957, 0.9554, 0.9484], ["O", "2e", 0.2981, 0.4375, 0.985], ["O", "2e", 0.4517, 0.2255, 0.2651], ["O", "2e", 0.4536, 0.7066, 0.3018]], "relaxed_in": "r²SCAN", "starting_structure": "a guess, made by putting other elements into another crystal's structure, and relaxing or resizing it with learned potentials"}, "values": {"largest_longitudinal_e_C_per_m2": 0.26, "largest_longitudinal_d_pC_per_N": 2.3, "largest_shear_d_pC_per_N": 5.5, "size_of_hydrostatic_d_pC_per_N": 0.8, "largest_longitudinal_g_mV_m_per_N": 16.7, "largest_thickness_coupling_k2_percent": 0.2, "largest_shear_thickness_coupling_k2_percent": 0.6, "largest_clamped_film_e31f_C_per_m2": 0.22, "largest_harvesting_figure_GPa": 0.33, "e_C_per_m2": {"e14": -0.07, "e16": 0.13, "e21": 0.02, "e22": -0.17, "e23": -0.15, "e25": -0.05, "e34": -0.19, "e36": -0.04}, "d_pC_per_N": {"d14": -0.2, "d16": 3.0, "d21": 0.6, "d22": -0.8, "d23": -0.6, "d25": -0.7, "d34": -4.4, "d36": -3.1}, "elastic_constants_GPa": {"C11": 298, "C12": 119, "C13": 116, "C22": 221, "C23": 104, "C33": 246, "C44": 58.8, "C55": 75.3, "C66": 40.8, "C15": -14.1, "C25": -1.8, "C35": -14.1, "C46": -20.4}}, "ground_state": {"method": "r²SCAN", "program": "dft", "energy_above_hull_meV_per_atom": 0, "magnetic_order": "none"}, "notes_on_the_results": {"notes": ["The longitudinal e is largest in size along (x, y, z) = (0.14, 0.69, 0.71), at −0.26 C/m². Of that, +0.01 comes from the electrons with the atoms held, and −0.27 from the atoms' shifts, to which the vibration at 149 cm⁻¹ (58% Zn, 21% O and 19% W, by kinetic energy) gives −0.38.", "A plate's most nearly longitudinal thickness vibration has a coupling k² of up to 0.2%, with the plate's normal along (x, y, z) = (0.21, 0.72, 0.66). Along it, the static permittivity with the cell held is 14.8, and the stiffness against stretching is 211 GPa. A shear thickness vibration's k² is up to 0.6%, with the normal along (x, y, z) = (0.33, 0.00, 0.94). Its motion is along (x, y, z) = (0.00, 1.00, 0.00), with an e of 0.19 C/m² in size and a stiffness at zero field of 44.1 GPa. The static permittivity along that normal is 16.2.", "In a film that its substrate holds in the plane, the transverse coefficient e₃₁,f, which is the charge on its faces for a stretch in the plane, is up to 0.22 C/m² in size, with the film's normal along (x, y, z) = (−0.77, 0.50, 0.40). With that normal, e₃₁,f is −0.22 C/m² for a stretch along (x, y, z) = (0.62, 0.73, 0.28), against −0.06 for one across that. Of the −0.22, +0.03 comes from the electrons with the atoms held, and −0.25 from the atoms' shifts. The harvesting figure e₃₁,f²/ε is up to 0.33 GPa, with the normal along (x, y, z) = (0.49, 0.43, 0.76), where e₃₁,f is 0.21 C/m² in size and the film's relative permittivity is 15.3.", "In size, the largest longitudinal d is 2.3 pC/N, along (x, y, z) = (0.17, 0.63, 0.76). The largest voltage coefficient g of a plate with electrodes on its faces, which is d over the free crystal's permittivity, both along its normal, is 16.7 mV m/N, along (x, y, z) = (0.20, 0.66, 0.73). The largest shear coefficient of any cut is 5.5 pC/N in size, with the field along (x, y, z) = (−0.54, 0.00, 0.84), and the shear in the plane normal to the field. The hydrostatic coefficient, which is the polarisation that an equal pressure on all sides gives, is 0.8 pC/N in size. For a field along the polar axis, in whichever sense gives the larger result, the least of the three principal strain coefficients is −0.7 pC/N. That is no further from zero than its error of 0.8 pC/N, so its sign isn't settled."]}, "run_times": {"this_property": ["r²SCAN DFPT Γ-point phonons, permittivity and Born charges with their ground state (24 atoms, 36 k-points, further k-points of its own for the field's response): 75 s on 16 vCPUs (AMD EPYC).", "r²SCAN single point with Berry-phase polarisation, 5 runs (24 atoms, 80 k-points): 31 to 35 s each on 4 vCPUs (AMD EPYC), summing to 2.8 min.", "r²SCAN single point with Berry-phase polarisation, 4 runs (24 atoms, 80 k-points): 15 to 20 s each on 16 vCPUs (AMD EPYC), summing to 71 s.", "Together these used 50 vCPU-minutes."]}}